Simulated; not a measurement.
{"formula": "Sc3Si5", "space_group": "Fdd2", "property": "electric field gradients and quadrupole couplings", "method": {"name": "r²SCAN", "program": "dft", "known_error": "In our tests on 74 crystals, 83 quadrupole couplings of various elements lay typically 10% from the measured ones, and within 25% four times in five, though small ones can be far off."}, "notes": ["The gradients are for atoms at rest. Vzz is the tensor's principal value of largest size. A coupling is the size of eQVzz/h, for the isotope's tabulated quadrupole moment Q (Stone, IAEA, INDC(NDS)-0833, 2021). A site's number counts its element's sites in the structure's order."], "caution": "Some of these results are doubtful; see the notes after them.", "structure": {"cell": {"a": 5.33, "b": 15.997, "c": 12.754}, "sites": [["Sc", "8a", 0, 0, 0], ["Sc", "16b", 0.0137, 0.1691, 0.5058], ["Si", "8a", 0, 0, 0.448], ["Si", "16b", 0.0001, 0.1644, 0.0871], ["Si", "16b", 0.055, 0.183, 0.9036]], "relaxed_in": "r²SCAN", "starting_structure": "a calculated one from the Alexandria database"}, "values": {"sites": {"Sc1": {"Vzz_1e21_V_per_m2": 1.64, "asymmetry": 0.5, "Vzz_axis": "along b", "isotope": "45Sc", "quadrupole_coupling_size_MHz": 8.71, "highest_NQR_line_MHz": 1.82}, "Sc2": {"Vzz_1e21_V_per_m2": 1.22, "asymmetry": 0.98, "isotope": "45Sc", "quadrupole_coupling_size_MHz": 6.47, "highest_NQR_line_MHz": 1.24}, "Si1": {"Vzz_1e21_V_per_m2": 2.5, "asymmetry": 0.95}, "Si2": {"Vzz_1e21_V_per_m2": -2.25, "asymmetry": 0.72}, "Si3": {"Vzz_1e21_V_per_m2": -4.36, "asymmetry": 0.89}}}, "ground_state": {"method": "r²SCAN", "program": "dft", "energy_above_hull_meV_per_atom": 31, "magnetic_order": "none"}, "notes_on_the_results": {"notes": ["At Si1, Si2 and Si3, a coarser mesh of k-points may change the gradient by up to a quarter, or by 0.04 × 10²¹ V/m² where it is small.", "Where the asymmetry is near 1, Vzz's sign and axis say little."]}, "run_times": {"this_property": ["r²SCAN single point with electric field gradients, 2 runs (16 atoms): 9 s (320 k-points) and 18 s (768 k-points) on 16 vCPUs (AMD EPYC)."]}}